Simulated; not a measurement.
{"property": "migration barrier, by several methods", "host": "TiO2", "host_structure": "anatase", "defect": "interstitial F", "charge": -1, "unpaired_electrons": 0, "definition": "The highest point of the lowest path that was found on which the guest can travel without end in at least one direction, counted from the defect's lowest form (a form is a relaxed local minimum), at a fixed charge and spin. As for diffusion in equilibrium, the path needn't pass through that form, though a guest that starts there has to get out of it first. The guest may take a host atom's site while that atom stays beside it (within 3.3 Å for the lowest form, unless the path has a lower one, and about 4.7 Å on the way, or 0.3 Å more in the larger cell). It leaves out the energy to form the defect, and any trapping at others. That path is r²SCAN's, for travel in all three dimensions. A rough first look in r²SCAN tried the charges +1 and −1. This one was taken as the lowest of those over part of the gap. It needn't be the stable one at a given Fermi level.", "in_every_method": "The structures are r²SCAN's, in fixed supercells on the host's r²SCAN lattice, and the other methods' values are at those. A method shares the doubts of those that it builds on. There is no zero-point, thermal or spin–orbit term, and the two functionals have no added dispersion term. The values are for supercells with no spin polarisation, and a state with opposite moments on two parts of the defect can be lower. A charged cell has a uniform background, and no correction, which would nearly cancel in a barrier.", "check_against_measurements": "The only measured barriers of interstitials in oxides were of H, Li and He in TiO₂, SnO₂ and In₂O₃. The methods agreed far better with each other than with those. The search can miss a lower form or path, which no later method would mend, and a measured barrier can include trapping or be along a harder direction.", "methods": [{"method": "r²SCAN", "program": "dft", "how": "Plane-wave PAW DFT, on the host's r²SCAN lattice, with the supercell fixed and all atoms free. Forms were relaxed from many starts and joined by climbing-image elastic bands, in r²SCAN at 420 eV, in 96 sites with one mean-value k-point. The search then went on from its low forms and hops in 216 sites with one mean-value k-point. In all it took 83 relaxations and 54 bands in r²SCAN. r²SCAN's barrier is from single points on the deciding structures, at 520 eV with 2×2×2 k-points. Those runs were made earlier, and aren't among the times below.", "known_error": "It missed 5 measured barriers in oxides by 0.42 eV on average (at worst 1.16 too low).", "barrier_eV": 0.16}, {"method": "HSE06", "program": "dft", "how": "r²SCAN's value, plus the change from r²SCAN to HSE06 in self-consistent single points, in 96 sites at 520 eV with one mean-value k-point.", "known_error": "It missed 5 measured barriers in oxides by 0.44 eV on average (at worst 1.17 too low).", "barrier_eV": 0.18}, {"method": "RPA+ on r²SCAN's orbitals", "program": "dft", "how": "r²SCAN's value, plus the change from r²SCAN to exact exchange with random-phase correlation and a local short-range correction, evaluated once on r²SCAN's orbitals. That is for the whole cell of 96 sites at 500 eV, without the cores' correlation, at the one k-point (½, ½, 0).", "known_error": "It missed 5 measured barriers in oxides by 0.47 eV on average (at worst 1.16 too low). Another k-point moved its change by up to 0.24 eV in a test with a small gap, and by 0.03 or less in four others.", "barrier_eV": 0.16, "each_run_with_its_scf": ["23.9 minutes on 32 vCPUs, with 24 GiB", "26.2 minutes on 32 vCPUs, with 24 GiB"]}, {"method": "RPA+ on HSE06's orbitals", "program": "dft", "how": "HSE06's value, plus the change from HSE06 to exact exchange with random-phase correlation and a local short-range correction, evaluated once on HSE06's orbitals. That is for the whole cell of 96 sites at 500 eV, without the cores' correlation, at the one k-point (½, ½, 0).", "known_error": "It missed 5 measured barriers in oxides by 0.47 eV on average (at worst 1.16 too low). Other k-points moved its change by up to 0.05 eV in five hops in Si and Ge.", "barrier_eV": 0.16, "each_run_with_its_scf": ["32.6 minutes on 32 vCPUs, with 33 GiB", "35.8 minutes on 32 vCPUs, with 33 GiB"]}, {"method": "CCSD(T) embedded in RPA+", "program": "dft", "how": "The value in RPA+ on HSE06's orbitals, plus the change when coupled cluster with singles, doubles and perturbative triples replaces it for 64 electrons on and around 1 F, 3 Ti and 4 O, in the same cell and at the same k-point. It keeps about 8 to 11 virtual natural orbitals for each occupied one, with an MP2 correction for more. The rest of the crystal stays in RPA+.", "known_error": "It missed 5 measured barriers in oxides by 0.46 eV on average (at worst 1.13 too low). A larger region or more virtual orbitals moved it by up to 0.03 eV in five simple closed-shell hops.", "barrier_eV": 0.17, "each_run_with_its_scf_and_rpa": ["80.0 minutes on 32 vCPUs, with 42 GiB", "74.5 minutes on 32 vCPUs, with 42 GiB"]}], "warnings_in_those_runs": {"correlation_precision": "With these settings, the correlated method runs partly below double precision."}, "structures": {"about": "r²SCAN's places in the smaller cell, in Å, of the atoms near the change, at the minimum and then at the saddle, where like atoms are paired by nearness. The saddle needn't lie beside the minimum, so the arrows needn't show a single hop, and an atom's periodic image may be nearer to the guest than the place that is shown. A star marks CCSD(T)'s region.", "unit_cell_ang": [[3.778, 0.0, 0.0], [0.0, 3.778, 0.0], [0.0, 0.0, 9.583]], "supercell_ang": [[-7.556, -7.556, 0.0], [7.556, -7.556, 0.0], [0.0, 7.556, 9.583]], "atoms": ["F* 0.00 0.00 0.00 → -0.21 -0.14 -1.13", "Ti* 1.10 -1.67 -0.45 → 1.06 -1.70 -0.49", "Ti* 1.10 1.68 -0.45 → 1.15 1.71 -0.47", "Ti* 1.16 0.00 -2.95 → 1.04 0.01 -2.84", "O* 1.86 0.00 -1.14 → 1.95 0.03 -0.90", "O* -0.83 2.18 -0.03 → -0.79 1.98 -0.01", "O* -0.83 -2.18 -0.03 → -0.82 -2.10 0.02", "O* -0.80 0.00 -3.30 → -0.85 0.01 -3.39", "O 0.92 -1.83 -2.41 → 1.08 -1.86 -2.46", "O -0.86 0.00 2.41 → -0.86 0.00 2.36", "O -2.61 0.00 -0.86 → -2.77 0.00 -0.85", "O 1.08 -1.83 1.55 → 1.08 -1.71 1.49", "O 1.08 1.84 1.55 → 1.10 1.74 1.52", "O 0.92 1.84 -2.41 → 1.00 1.86 -2.42", "Ti -0.81 -1.91 1.93 → -0.81 -1.90 1.94", "Ti -0.81 1.91 1.93 → -0.79 1.89 1.93", "Ti -2.67 0.00 -2.85 → -2.72 0.00 -2.87", "Ti -2.64 -1.91 -0.46 → -2.69 -1.89 -0.45", "Ti -2.64 1.91 -0.46 → -2.67 1.89 -0.45", "O -2.69 -1.89 -2.45 → -2.67 -1.88 -2.44"]}, "run_times": ["r²SCAN single point, in the DFT code, 2 runs (97 atoms): 11 to 12 s each on 16 vCPUs (AMD EPYC).", "HSE06 single point, in the DFT code, 2 runs (97 atoms): 61 to 70 s each on 16 vCPUs (AMD EPYC).", "RPA+ single point on r²SCAN's orbitals, in the DFT code, 2 runs (97 atoms): 1,433 to 1,572 s each on 32 vCPUs (AMD EPYC).", "RPA+ single point on HSE06's orbitals, in the DFT code, 2 runs (97 atoms): 1,959 to 2,151 s each on 32 vCPUs (AMD EPYC).", "CCSD(T) within RPA+ single point on HSE06's orbitals, in the DFT code, 2 runs (97 atoms): 4,470 to 4,803 s each on 32 vCPUs (AMD EPYC)."]}